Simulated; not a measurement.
{"material": "amorphous Al₅₃Si₃₄Y₁₃ oxide", "nominal_atomic_percent": {"Al": 19.85, "O": 62.55, "Si": 12.73, "Y": 4.87}, "how_its_cells_were_made": "The learned potential PET-MAD-S 1.6 cooled 6 melts of about 98 atoms (starting temperature 3700 to 4100 K) at 81 to 90 K/ps, with its pressure corrected to DFT's, to 45% of their starting temperature, and then to 300 K in a few ps. VASP, in r²SCAN+rVV10 without spin, then relaxed each glass's atoms and volume at 0 K. Springs kept the hot anions from pairing. So fast a quench leaves more disorder than a real glass has, and the composition may really crystallise or unmix.", "cells": 6, "density": {"method": "The volume that VASP's r²SCAN+rVV10 gave after the learned potential's quench.", "known_error": "It was 4% from the measured density (root mean square) in 45 oxide glasses and dense films.", "g_per_cm3": 3.13}, "thermal_conductivity": {"method": "Calculated by the harmonic theory of Allen and Feldman, in r²SCAN+rVV10 without spin, by our plane-wave PAW DFT code. That relaxed each cell's atoms again at its volume, to 0.003 eV/Å, and found its force constants by perturbation theory, at 500 eV and Γ. They were interpolated to 4×4×4 wavevectors, with the long-ranged forces of the Born charges. A mode's diffusivity sums its couplings to the others by the heat flux, and we gave that sum's delta function a Gaussian's standard deviation of 1.4 to 1.5 meV, which is four spacings of the lower half of the modes. The modes have Bose–Einstein statistics, and the structure is frozen at every temperature. Anharmonicity, the long free paths of sound waves, any electrons' heat and a film's interfaces are left out.", "known_error": "It usually reads low, and it failed its check on films. For about 55 bulk oxide glasses at room temperature, it gave a median 0.8 of the measured value, and 0.65 to 1.1 for eight in ten. About a quarter of those were measured as diffusivities, which we multiplied by our own heat capacities. For 19 oxide and nitride films the median was 0.8 too, but that range was 0.5 to 1.6, and it predicted the changes between one laboratory's films no better than assuming none. In–Zn and In–Ga–Zn oxides read 0.45 to 0.75, and no oxide of Hf or Zr could be checked. Other temperatures are nearly unchecked, and the cold values can be much lower still, as Si₃N₄'s was at 100 K.", "numerical_tests": "In tests on three to fourteen oxide cells each, other k-points, a higher cutoff or HSE06 moved the value at 300 K by under 2%. Twice the atoms moved Al₂O₃'s by 2%, and SiO₂'s by −1 ± 8%. VASP's force constants, with our own sum, agreed within 3% in two cells.", "at_300_k_w_per_m_k": 1.01, "its_standard_error_over_the_cells": 0.02, "by_cell_at_300_k_w_per_m_k": {"1": 1.03, "2": 1.04, "3": 0.936, "4": 0.984, "5": 1.1, "6": 0.97}, "thermal_diffusivity_at_300_k_mm2_per_s": 0.47, "by_temperature_w_per_m_k": {"100 K": 0.447, "150 K": 0.658, "200 K": 0.812, "250 K": 0.926, "300 K": 1.01, "400 K": 1.12, "500 K": 1.18, "600 K": 1.23}}, "minimum_thermal_conductivity": {"method": "Cahill and Pohl's formula, for comparison, with the speeds of sound from Voigt's averages of VASP's r²SCAN+rVV10 elastic constants. For those a learned potential proposed how the ions follow a strain.", "known_error": "For about 75 oxides and nitrides, the value at 300 K was a median 1.0 times the measured one, and 0.7 to 1.6 for eight in ten. Such cells' Young's moduli average about a fifth under the measured ones, so the speeds are probably a tenth low.", "longitudinal_and_transverse_speeds_km_per_s": [6.51, 3.7], "at_300_k_w_per_m_k": 1.2, "at_high_temperature_w_per_m_k": 1.4}, "thermodynamics": {"method": "Our harmonic sums over the same r²SCAN+rVV10 modes of our DFT code, at constant volume.", "known_error": "They weren't checked against measurements. They leave out anharmonicity, expansion, the glass transition and the configurational entropy.", "heat_capacity_j_per_g_k": {"100 K": 0.232, "150 K": 0.377, "200 K": 0.501, "250 K": 0.603, "300 K": 0.685, "400 K": 0.803, "500 K": 0.878, "600 K": 0.927}, "vibrational_entropy_at_300_k_j_per_k_and_mole_of_atoms": 14.6, "zero_point_energy_mev_per_atom": 92.6}, "vibrations": {"method": "Our sums over the same harmonic r²SCAN+rVV10 modes and Allen–Feldman diffusivities of our DFT code, with the cells pooled. A participation ratio is 1 where all atoms share a mode's energy equally.", "known_error": "They weren't checked against measurements. In four cells of various glasses, VASP's wavenumbers agreed within about 5 cm⁻¹ (root mean square). So small a cell describes the lowest band poorly, and overstates a localised mode's participation ratio.", "columns": ["per cent of the modes", "their mean diffusivity in mm²/s", "per cent of the conductivity at 300 K", "their mean participation ratio at Γ", "per cent of the infrared intensity at Γ, by the Born charges of every cell"], "by_wavenumber_per_cm": {"0 to 100": [4.5, 0.873, 13.0, 0.27, 0.5], "100 to 200": [12.9, 0.613, 25.2, 0.4, 2.1], "200 to 300": [13.9, 0.527, 21.6, 0.47, 3.8], "300 to 400": [13.5, 0.448, 16.1, 0.47, 7.4], "400 to 500": [11.7, 0.383, 10.3, 0.45, 10.7], "500 to 600": [9.2, 0.323, 5.8, 0.37, 10.0], "600 to 700": [8.2, 0.296, 3.8, 0.32, 11.3], "700 to 800": [7.5, 0.22, 2.1, 0.24, 11.6], "800 to 900": [5.3, 0.169, 0.9, 0.14, 12.6], "900 to 1000": [5.6, 0.146, 0.6, 0.13, 12.3], "1000 to 1100": [4.8, 0.178, 0.5, 0.11, 10.9], "1100 to 1200": [2.8, 0.195, 0.2, 0.07, 6.8]}}, "dielectric_response": {"method": "Perturbation theory in r²SCAN+rVV10 by our DFT code, on a shifted 2×2×2 mesh, with the ions' part from the harmonic modes at Γ. One soft mode can dominate that part in a cell, so these are medians over every cell.", "known_error": "These weren't themselves checked against measurements. In 356 oxide cells both constants were a median 2% above those of a method in VASP, whose static constant erred by about 25% against measured oxides. That one was 1.6 to 1.8 times too high for five of nine films with much La or Zr, and only 0.4 to 0.6 of the four highest measured constants, those of Nb₂O₅, SrTa₂O₆, LaLuO₃ and a bismuth borate.", "electronic_dielectric_constant": 2.72, "static_dielectric_constant": 7.65, "mean_born_charges_e": {"Al": 2.74, "O": -1.79, "Si": 3.16, "Y": 3.57}}, "run_times": ["r²SCAN+rVV10 relaxation, perturbation theory with a field and Allen–Feldman sums in our DFT code, 6 runs (96 to 104 atoms): 345 to 456 s each on 16 vCPUs (AMD EPYC, Intel Xeon)."]}